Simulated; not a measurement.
{"formula": "ZrAgZn11", "space_group": "C2/m", "property": "Bader charges", "method": {"name": "r²SCAN, with Bader's analysis of the density", "program": "our DFT code", "known_error": "In our tests on over 100 crystals, our DFT code's and VASP's mean charges of an element differed by 0.01 e in the median, and by about 0.3 e at most, in perchlorates, where our DFT code's match a calculation with all the electrons."}, "notes": ["Sites are numbered by element in the order of the structure's list, and are given only where an element's atoms differ by 0.05 e or more.", "A Bader charge is not an oxidation state: in a salt it's usually smaller, and in an alloy it also counts how the atoms share the space.", "Our own script averages the atoms' charges, and gives any maximum of the density on a bond between two like atoms of a non-metal or metalloid to those atoms.", "Electrons between the atoms, as in an electride, count as an atom's unless the density has a maximum there."], "structure": {"cell": {"a": 5.166, "b": 12.184, "c": 6.681, "beta": 112.57}, "sites": [["Zr", "2a", 0, 0, 0], ["Ag", "2c", 0, 0, 0.5], ["Zn", "2d", 0, 0.5, 0.5], ["Zn", "4e", 0.25, 0.25, 0], ["Zn", "8j", 0.0976, 0.3932, 0.2092], ["Zn", "8j", 0.1799, 0.1776, 0.3485]], "relaxed_in": "r²SCAN", "starting_structure": "a calculated one from the Alexandria database"}, "values": {"mean_charges_e": {"Zr": 1.45, "Ag": -0.56, "Zn": -0.08}, "charges_of_unlike_sites_e": {"Zn1": -0.01, "Zn2": -0.14, "Zn3": -0.12, "Zn4": -0.03}, "mean_basin_volumes_Å3": {"Zr": 16.8, "Ag": 17.6, "Zn": 14.5}}, "ground_state": {"method": "r²SCAN", "program": "our DFT code", "energy_above_hull_meV_per_atom": 21, "magnetic_order": "none"}, "run_times": {"this_property": ["Our DFT code, r²SCAN single point with Bader charges (13 atoms, 450 k-points): 21 s on 16 vCPUs (AMD EPYC)."]}}